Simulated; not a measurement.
{"formula": "Ca2AgSbSe4", "space_group": "P2/m", "property": "relaxed structure and formation energy", "method": {"name": "r²SCAN+rVV10", "program": "dft"}, "notes": ["A learned potential took the relaxation's first steps, and DFT finished it. No distortion of lower symmetry was looked for, except any that an order of spins or orbitals brings, so the crystal may be unstable against one.", "The values with spin–orbit coupling rest on a further run, with no atom moved. All the others leave it out.", "The hull is built from a list of measured and predicted phases of these elements, in the same method. Most of those were relaxed by a learned potential and then loosely by DFT, which in a few left the potential's cell as it was.", "In our tests the cohesive energies of 22 transition metals missed by 0.4 eV per atom on average, and a compound carries its elements' errors in proportion.", "A label such as Ca1 counts that element's sites, in the structure's order.", "The formation energy is relative to fcc Ag, fcc Ca, rhombohedral Sb and trigonal Se.", "Our list of phases has no other structure of this formula, so none was compared.", "r²SCAN+rVV10 puts Cu's and Ag's filled d levels too high, so such a compound's gap is typically 0.6 to 1.1 eV too narrow, and can close."], "values": {"formation_energy_eV_per_atom": -1.182, "energy_above_hull_meV_per_atom": 102, "cohesive_energy_eV_per_atom": 3.83, "band_gap_eV": 0.92, "gap_is_direct": false, "least_direct_gap_eV": 0.94, "density_g_per_cm3": 5.22, "volume_Å3_per_atom": 24.89, "magnetic_order": "none", "formation_energy_with_spin_orbit_eV_per_atom": -1.176, "band_gap_with_spin_orbit_eV": 0.83, "least_direct_gap_with_spin_orbit_eV": 0.83, "dimensions_of_bonding": 3, "is_polar": false, "nearest_neighbours_Å": {"Sb–Se": 2.87, "Ag–Se": 2.91, "Ca–Se": 2.92}, "neighbours": {"Ag": "6 Se at 2.91 Å [AgSe₆ octahedron]", "Ca1": "6 Se (4 at 2.95 and 2 at 2.96 Å) [CaSe₆ octahedron]", "Ca2": "6 Se (2 at 2.92 and 4 at 2.94 Å) [CaSe₆ octahedron]", "Sb": "6 Se (2 at 2.87 and 4 at 2.89 Å) [SbSe₆ octahedron]", "Se1": "2 Sb at 2.89 Å, 1 Ag at 2.91 Å and 3 Ca (1 at 2.92 and 2 at 2.95 Å)", "Se2": "1 Sb at 2.87 Å, 2 Ag at 2.91 Å and 3 Ca (2 at 2.94 and 1 at 2.96 Å)"}, "lowest_mixture_of_other_formulas": [{"formula": "CaSe", "space_group": "Fm-3m", "share_of_atoms": 0.5, "formation_energy_eV_per_atom": -2.337, "structure_is_from": "the Materials Project"}, {"formula": "AgSbSe2", "space_group": "C2/c", "share_of_atoms": 0.5, "formation_energy_eV_per_atom": -0.231, "structure_is_by_analogy": true}], "energy_above_that_mixture_meV_per_atom": 102}, "structure": {"cell": {"a": 7.085, "b": 4.145, "c": 7.193, "beta": 109.51}, "sites": [["Ag", "1a", 0, 0, 0], ["Ca", "1e", 0.5, 0.5, 0], ["Ca", "1g", 0.5, 0, 0.5], ["Sb", "1f", 0, 0.5, 0.5], ["Se", "2m", 0.2442, 0, 0.745], ["Se", "2n", 0.2431, 0.5, 0.2514]], "relaxed_in": "r²SCAN+rVV10", "before_relaxation": {"source": "a calculated one from the Alexandria database", "space_group": "P2/m", "cell": {"a": 7.15, "b": 4.187, "c": 7.287, "beta": 109.64}, "sites": [["Ag", "1a", 0, 0, 0], ["Ca", "1e", 0.5, 0.5, 0], ["Ca", "1g", 0.5, 0, 0.5], ["Sb", "1f", 0, 0.5, 0.5], ["Se", "2m", 0.2445, 0, 0.7435], ["Se", "2n", 0.2417, 0.5, 0.2512]]}}, "notes_on_the_results": {"notes": ["Through its 6 Se, Ag shares edges with 2 Ag, 6 Ca and 4 Sb, and corners with 6 Ca. Through its 6 Se, Ca1 shares edges with 4 Ag, 6 Ca and 2 Sb, and corners with 6 Sb. Through its 6 Se, Ca2 shares edges with 2 Ag, 6 Ca and 4 Sb, and corners with 6 Ag. Through its 6 Se, Sb shares edges with 4 Ag, 6 Ca and 2 Sb, and corners with 6 Ca.", "No moments survive from a start with parallel spins.", "The band gap is indirect, from the zone-boundary point k = (0.5, 0, 0) to the zone-boundary point k = (0, 0, 0.5). The least direct gap lies at the zone-boundary point k = (0.5, 0, 0). Here k is in the reciprocal axes of the conventional cell."], "on_the_method": {"known_error": "On compounds with a large volume per atom in our tests, it missed measured formation enthalpies by 0.06 eV per atom and volumes by 1.7% on average. Its competing phases and elements may have used any of our builds. Put on one zero, their energies agreed within 0.13 meV per atom in nine of ten, but about one magnetic run in fifty ended in another state."}}, "run_times": {"relaxation_and_ground_state": ["The learned potential PET-MAD, first guess at the structure, which DFT may not use (8 atoms): 17 s on 4 vCPUs (AMD EPYC).", "r²SCAN+rVV10 single point, 3 runs (8 atoms): from 7 s (32 k-points) to 19 s (210 k-points) on 4 vCPUs (AMD EPYC), summing to 34 s.", "r²SCAN+rVV10 relaxation (8 atoms, 48 k-points, 4 steps): 15 s on 4 vCPUs (AMD EPYC).", "r²SCAN+rVV10 single point with band energies (8 atoms, 54 k-points, bands at 114 k-points): 12 s on 16 vCPUs (AMD EPYC).", "r²SCAN+rVV10 single point with band energies (8 atoms, 54 k-points, bands at 35 k-points): 12 s on 4 vCPUs (AMD EPYC).", "r²SCAN+rVV10+SOC single point with band energies (8 atoms, 32 k-points, bands at 13 k-points): 10 s on 16 vCPUs (AMD EPYC).", "Together these used 11 vCPU-minutes."]}}